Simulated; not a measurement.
{"formula": "La3BiO6", "space_group": "R-3", "property": "Bader charges", "method": {"name": "r²SCAN, with Bader's analysis of the density", "program": "our DFT code", "known_error": "In our tests on over 100 crystals, our DFT code's and VASP's mean charges of an element differed by 0.01 e in the median, and by about 0.3 e at most, in perchlorates, where our DFT code's match a calculation with all the electrons."}, "notes": ["A Bader charge is not an oxidation state: in a salt it's usually smaller, and in an alloy it also counts how the atoms share the space.", "Our own script averages the atoms' charges, and gives any maximum of the density on a bond between two like atoms of a non-metal or metalloid to those atoms.", "The values leave out spin–orbit coupling.", "The remaining notes are on the crystal's structure and ground state.", "With spin–orbit coupling a gap in r²SCAN is usually too narrow, so it needn't be nearer the real one than the gap without."], "structure": {"cell": {"a": 10.253, "c": 11.95}, "sites": [["La", "18f", 0.0389, 0.2656, 0.2087], ["Bi", "3a", 0, 0, 0], ["Bi", "3b", 0, 0, 0.5], ["O", "18f", 0.028, 0.1879, 0.8713], ["O", "18f", 0.0287, 0.2192, 0.4045]], "relaxed_in": "r²SCAN", "starting_structure": "a calculated one from the Alexandria database"}, "values": {"mean_charges_e": {"La": 2.12, "Bi": 1.86, "O": -1.37}, "mean_basin_volumes_Å3": {"La": 20.2, "Bi": 18.7, "O": 17.0}}, "ground_state": {"method": "r²SCAN", "program": "our DFT code", "energy_above_hull_meV_per_atom": 56, "magnetic_order": "none"}, "notes_on_the_results": {"notes": ["The remaining notes are on the crystal's structure and ground state.", "Without spin–orbit coupling, a wide gap in r²SCAN of an oxide of Bi is typically within about 10% of the measured edge of absorption."]}, "run_times": {"this_property": ["Our DFT code, r²SCAN single point with Bader charges (20 atoms, 112 k-points): 11 s on 16 vCPUs (AMD EPYC)."]}}